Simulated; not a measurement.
{"formula": "BeCdSn2P4", "space_group": "I-4", "property": "shifts of the vibrations at Γ with pressure", "method": {"name": "harmonic modes at Γ, from force constants by perturbation theory in r²SCAN, in cells with 2% less and more volume, with the shape and atoms relaxed", "program": "The DFT code, with our own scripts for the modes and their slopes", "known_error": "In our tests on 14 insulators without moments, half of 62 measured slopes, all under 10 cm⁻¹ per GPa, were met within 0.4, and nine in ten within 1.1."}, "notes": ["A Grüneisen parameter is −d ln ν/d ln V, and a slope is that times the frequency over the bulk modulus, both at zero pressure and 0 K.", "In our tests, two codes' Grüneisen parameters differed by up to 0.15 for lines above 170 cm⁻¹, and mostly by up to 0.4 for those from 90 to 150, and none under 90 was compared. For a line near 90 cm⁻¹ that pressure softens fast, they were −5.9 and −4.4.", "Polar modes are taken at their transverse frequencies.", "The values leave out spin–orbit coupling.", "The remaining notes are on the crystal's structure and ground state.", "The gap in r²SCAN is typically 20 to 30% too narrow, by our tests."], "structure": {"cell": {"a": 5.638, "c": 11.347}, "sites": [["Be", "2a", 0, 0, 0], ["Cd", "2c", 0, 0.5, 0.25], ["Sn", "2b", 0, 0, 0.5], ["Sn", "2d", 0, 0.5, 0.75], ["P", "8g", 0.2232, 0.2279, 0.8858]], "relaxed_in": "r²SCAN", "starting_structure": "a calculated one from the Open Quantum Materials Database"}, "values": {"highest_mode_slope_cm-1_per_GPa": 14.1, "highest_mode_gruneisen_parameter": 1.95, "least_gruneisen_parameter_of_modes_from_50_cm-1": -0.8, "modes": [{"frequency_cm-1": 82, "symmetry": "E", "allowed_in": "Raman and infrared", "gruneisen_parameter": -0.8, "slope_cm-1_per_GPa": -0.9, "kinetic_energy_and_motion": "Sn 43%, Cd 39%, P 16%"}, {"frequency_cm-1": 88, "symmetry": "B", "allowed_in": "Raman and infrared", "gruneisen_parameter": 0.4, "slope_cm-1_per_GPa": 0.5, "kinetic_energy_and_motion": "Cd 58%, Sn 33%"}, {"frequency_cm-1": 117, "symmetry": "E", "allowed_in": "Raman and infrared", "gruneisen_parameter": 0.1, "slope_cm-1_per_GPa": 0.2, "kinetic_energy_and_motion": "Sn 61%, Cd 25%"}, {"frequency_cm-1": 131, "symmetry": "B", "allowed_in": "Raman and infrared", "gruneisen_parameter": 0.0, "slope_cm-1_per_GPa": 0.0, "kinetic_energy_and_motion": "Sn 77%, P 16%"}, {"frequency_cm-1": 248, "symmetry": "E", "allowed_in": "Raman and infrared", "gruneisen_parameter": 0.91, "slope_cm-1_per_GPa": 3.1, "kinetic_energy_and_motion": "P 60%, Sn 18%"}, {"frequency_cm-1": 255, "symmetry": "B", "allowed_in": "Raman and infrared", "gruneisen_parameter": 1.06, "slope_cm-1_per_GPa": 3.8, "kinetic_energy_and_motion": "P 55%, Sn 21%"}, {"frequency_cm-1": 291, "symmetry": "A", "allowed_in": "Raman", "gruneisen_parameter": 1.35, "slope_cm-1_per_GPa": 5.5, "kinetic_energy_and_motion": "P 100%; stretches Be–P symmetrically"}, {"frequency_cm-1": 303, "symmetry": "A", "allowed_in": "Raman", "gruneisen_parameter": 1.08, "slope_cm-1_per_GPa": 4.6, "kinetic_energy_and_motion": "P 100%; turns BeP₄ groups"}, {"frequency_cm-1": 305, "symmetry": "E", "allowed_in": "Raman and infrared", "gruneisen_parameter": 1.21, "slope_cm-1_per_GPa": 5.1, "kinetic_energy_and_motion": "P 82%; stretches Sn–P and Cd–P"}, {"frequency_cm-1": 321, "symmetry": "B", "allowed_in": "Raman and infrared", "gruneisen_parameter": 1.01, "slope_cm-1_per_GPa": 4.5, "kinetic_energy_and_motion": "P 88%; bends BeP₄ groups"}, {"frequency_cm-1": 332, "symmetry": "E", "allowed_in": "Raman and infrared", "gruneisen_parameter": 1.16, "slope_cm-1_per_GPa": 5.4, "kinetic_energy_and_motion": "P 85%; stretches Sn–P"}, {"frequency_cm-1": 335, "symmetry": "A", "allowed_in": "Raman", "gruneisen_parameter": 1.2, "slope_cm-1_per_GPa": 5.6, "kinetic_energy_and_motion": "P 100%; stretches Sn–P"}, {"frequency_cm-1": 359, "symmetry": "B", "allowed_in": "Raman and infrared", "gruneisen_parameter": 1.16, "slope_cm-1_per_GPa": 5.8, "kinetic_energy_and_motion": "P 88%; bends BeP₄ groups"}, {"frequency_cm-1": 479, "symmetry": "E", "allowed_in": "Raman and infrared", "gruneisen_parameter": 2.16, "slope_cm-1_per_GPa": 14.4, "kinetic_energy_and_motion": "Be 82%, P 18%; stretches Be–P antisymmetrically"}, {"frequency_cm-1": 518, "symmetry": "B", "allowed_in": "Raman and infrared", "gruneisen_parameter": 1.95, "slope_cm-1_per_GPa": 14.1, "kinetic_energy_and_motion": "Be 82%, P 18%; stretches Be–P antisymmetrically"}], "bulk_modulus_GPa": 72, "percent_change_of_axes_for_1_percent_of_volume": {"a": 0.35, "c": 0.3}}, "ground_state": {"method": "r²SCAN", "program": "dft", "energy_above_hull_meV_per_atom": 28, "magnetic_order": "none"}, "notes_on_the_results": {"notes": ["A separate calculation of its harmonic spectrum, by frozen waves, found no imaginary mode at its own wavevectors."]}, "run_times": {"this_property": ["r²SCAN relaxation in a fixed cell, 5 runs (8 atoms, 200 k-points): from 6 s (1 step) to 10 s (3 steps) on 16 vCPUs (AMD EPYC), summing to 39 s.", "r²SCAN DFPT Γ-point phonons with their ground state, 3 runs (8 atoms, 128 k-points): 15 to 21 s each on 16 vCPUs, summing to 57 s.", "Together these used 26 vCPU-minutes."]}}